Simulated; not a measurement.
{"formula": "Y8CTe3Se3", "space_group": "R-3m", "property": "Bader charges", "method": {"name": "r²SCAN+rVV10, with Bader's analysis of the density", "program": "our DFT code", "known_error": "In our tests on over 100 crystals, our DFT code's and VASP's mean charges of an element differed by 0.01 e in the median, and by about 0.3 e at most, in perchlorates, where our DFT code's match a calculation with all the electrons."}, "notes": ["Sites are numbered by element in the order of the structure's list, and are given only where an element's atoms differ by 0.05 e or more.", "A Bader charge is not an oxidation state: in a salt it's usually smaller, and in an alloy it also counts how the atoms share the space.", "Our own script averages the atoms' charges, and gives any maximum of the density on a bond between two like atoms of a non-metal or metalloid to those atoms.", "The values leave out spin–orbit coupling."], "caution": "Some of these results are doubtful; see the notes after them.", "values": {"mean_charges_e": null}, "structure": {"cell": {"a": 8.173, "c": 20.948}, "sites": [["Y", "6c", 0, 0, 0.2616], ["Y", "18h", 0.1469, 0.8531, 0.0662], ["C", "3a", 0, 0, 0], ["Te", "9d", 0.5, 0, 0.5], ["Se", "9e", 0.5, 0, 0]], "relaxed_in": "r²SCAN+rVV10", "starting_structure": "a calculated one from the Alexandria database"}, "ground_state": {"method": "r²SCAN+rVV10", "program": "our DFT code", "energy_above_hull_meV_per_atom": 78, "magnetic_order": "none"}, "notes_on_the_results": {"notes": ["A run for this analysis departs from the ground state's: a moment differs by 0.37 μB. So one of the two isn't converged, or they are in different states. For that reason its figures, which follow, don't count as the crystal's values.", "Bader charges, in e, as each element's mean: Y +1.59, C −2.57, Te −1.59 and Se −1.80.", "Where an element's atoms differ, their charges by site are: Y1 +1.70 and Y2 +1.55.", "The atoms' regions have mean volumes, in Å³, of: Y 18.8, C 22.2, Te 42.8 and Se 34.5."]}, "run_times": {"this_property": ["Our DFT code, r²SCAN+rVV10 single point with Bader charges (15 atoms, 6×6×6 k-mesh, spin-polarised): 72 s on 16 vCPUs (AMD EPYC)."]}}